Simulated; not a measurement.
{"formula": "Ba2LaAlS5", "space_group": "Cmc2_1", "property": "second-order optical susceptibility", "method": {"name": "r²SCAN perturbation theory to third order, for the electrons at low frequency with the ions held, on the structure from r²SCAN+rVV10", "program": "The DFT code, with our own scripts for the figures over directions", "known_error": "In our tests on 17 crystals with gaps over 1.5 eV in r²SCAN, a main entry was typically 15% from the one measured with infrared light and at worst 3 times it, in NaNO₂, and small entries were far rougher."}, "notes": ["The response has local fields but no excitons, and keeps r²SCAN's own gap, which is about 2.5 eV on its k-mesh, though a mesh can miss the band edges.", "d is half of χ⁽²⁾, in Voigt's notation with x, y and z along a, b and c. Symmetry, and Kleinman's at low frequency, gives the entries that aren't listed, and all change sign in the inverted crystal.", "A powder's d is Kurtz and Perry's root mean square over orientations, which ignores phase matching. The largest d is a size, without its sign.", "The remaining notes are on the crystal's structure and ground state.", "The gap in r²SCAN+rVV10 is typically 20 to 30% too narrow, by our tests."], "structure": {"cell": {"a": 4.134, "b": 18.128, "c": 13.079}, "sites": [["Ba", "4a", 0, 0.1143, 0], ["Ba", "4a", 0, 0.1282, 0.3484], ["La", "4a", 0, 0.1989, 0.6514], ["Al", "4a", 0, 0.4487, 0.2668], ["S", "4a", 0, 0.0317, 0.6791], ["S", "4a", 0, 0.2954, 0.0054], ["S", "4a", 0, 0.3263, 0.3079], ["S", "4a", 0, 0.35, 0.6723], ["S", "4a", 0, 0.4938, 0.9145]], "relaxed_in": "r²SCAN+rVV10", "starting_structure": "a calculated one from the Alexandria database"}, "values": {"powder_d_pm_per_V": 3.15, "largest_d_with_pump_and_harmonic_polarised_alike_pm_per_V": 5.3, "light_polarised_for_that_d": "at θ = 48° from z and φ = 90° from x", "d_pm_per_V": {"d32": 3.99, "d33": 2.9, "d31": -2.35}, "refractive_indices_for_light_polarised": {"along a": 2.256, "along b": 2.201, "along c": 2.168}, "miller_ratio_pm_per_V": 0.054}, "ground_state": {"method": "r²SCAN+rVV10", "program": "dft", "energy_above_hull_meV_per_atom": 45, "magnetic_order": "none"}, "notes_on_the_results": {"notes": ["Miller's ratio is the powder's d over the cube of the mean linear susceptibility. The run bounds its own numerical error at 0.01 pm/V in an entry of d."]}, "run_times": {"this_property": ["r²SCAN DFPT Raman tensors and χ⁽²⁾ with their ground state (18 atoms, 20 k-points, 40-point k-mesh for the density and further k-points of its own for the field's response): 1.7 min on 16 vCPUs (AMD EPYC)."]}}